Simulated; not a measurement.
{"formula": "CuHTe", "space_group": "P-1", "property": "band gap", "method": {"name": "HSE06, without phonons or spin–orbit coupling, but for the values that name the coupling", "program": "dft", "known_error": "In our tests HSE06 closed several narrow gaps, of up to 0.3 eV, and an optical one of 0.75 eV. A zero can also be false where the real crystal has a lower symmetry."}, "notes": ["The calculation keeps the crystal's symmetry, so it could miss a gap that needs orbitals or charges to order, or atoms to pair."], "structure": {"cell": {"a": 3.202, "b": 3.99, "c": 9.199, "alpha": 102.53, "beta": 99.82, "gamma": 90.04}, "sites": [["Cu", "2i", 0.2358, 0.235, 0.4705], ["H", "2i", 0.434, 0.9896, 0.0286], ["Te", "2i", 0.1434, 0.6415, 0.2839]], "relaxed_in": "r²SCAN+rVV10", "starting_structure": "a calculated one from the Open Quantum Materials Database"}, "values": {"band_gap_eV": 0.0, "band_gap_with_spin_orbit_eV": 0.0}, "ground_state": {"method": "r²SCAN+rVV10", "program": "dft", "energy_above_hull_meV_per_atom": 18, "band_gap_eV": 0.0, "band_gap_with_spin_orbit_eV": 0.0, "magnetic_order": "none"}, "notes_on_the_results": {"notes": ["When HSE06 is made self-consistent with spin–orbit coupling, there is still no gap."]}, "run_times": {"this_property": ["HSE06 single point with band energies (6 atoms, 168 k-points, bands at 9 k-points): 16 s on 16 vCPUs (AMD EPYC).", "HSE06 single point (6 atoms, 168 k-points): 13 s on 16 vCPUs (AMD EPYC).", "r²SCAN+SOC single point with band energies (6 atoms, 240 k-points, with a search for the band edges over many further k-points): 14 s on 16 vCPUs (AMD EPYC).", "HSE06+SOC single point with band energies (6 atoms, 168 k-points, bands at 4 k-points): 2.0 min on 16 vCPUs (AMD EPYC).", "r²SCAN single point (6 atoms, 100 k-points): 8 s on 4 vCPUs (AMD EPYC).", "r²SCAN single point (6 atoms, 880 k-points): 11 s on 16 vCPUs (AMD EPYC).", "r²SCAN single point with band energies (6 atoms, 432 k-points, bands at 952 k-points): 14 s on 16 vCPUs (Intel Xeon).", "Together these used 51 vCPU-minutes."]}}